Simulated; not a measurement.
{"formula": "BaNiS2", "space_group": "P4/nmm", "property": "Raman spectrum", "method": {"name": "harmonic modes at Γ, from force constants by displacements in r²SCAN", "program": "The DFT code, with our own scripts for the modes and their symmetries", "known_error": "In our tests on 8 metals, half of 23 measured Raman lines were met within 2.1%, but three were 13 to 15% off."}, "notes": ["Only a few kinds of bond are examined in naming a mode's motion, so it may also stretch others.", "The lines' areas aren't calculated.", "The magnetic order has less symmetry than the atoms, and the modes are averaged over its domains, so any splitting that it causes is left out.", "Scattering by magnons is left out.", "The k-points can move a metal's low modes far: in our tests a denser mesh raised one by half in one metal, and made a large imaginary one real in another.", "The remaining notes are on the crystal's structure and ground state.", "Without a U, r²SCAN can turn an insulating sulfide or selenide with moments into a metal, as r²SCAN did GaV₄S₈ in our tests, though most such metals had no gap in HSE06 either.", "r²SCAN can give a metal moments that are too large, or that the real one lacks, and can choose the wrong order."], "caution": "Some of these results are doubtful; see the notes after them.", "structure": {"origin_choice": 2, "cell": {"a": 4.489, "c": 8.887}, "sites": [["Ba", "2c", 0.25, 0.25, 0.3044], ["Ni", "2c", 0.25, 0.25, 0.9168], ["S", "2a", 0.75, 0.25, 0], ["S", "2c", 0.25, 0.25, 0.6579]], "relaxed_in": "r²SCAN", "starting_structure": "a measured one from the Crystallography Open Database"}, "values": {"lines_allowed_by_symmetry": 8, "strongest_line_cm-1": null, "strongest_line_percent_of_area": null, "strongest_line_efficiency_1e-9_per_cm_per_sr": null, "total_efficiency_1e-9_per_cm_per_sr": null, "lines": [{"frequency_cm-1": 55, "symmetry": "Eg", "kinetic_energy_and_motion": "Ba 87%"}, {"frequency_cm-1": 100, "symmetry": "A1g", "kinetic_energy_and_motion": "Ba 99%"}, {"frequency_cm-1": 144, "symmetry": "Eg", "kinetic_energy_and_motion": "Ni 83%"}, {"frequency_cm-1": 167, "symmetry": "A1g", "kinetic_energy_and_motion": "Ni 73%, S 26%"}, {"frequency_cm-1": 170, "symmetry": "B1g", "kinetic_energy_and_motion": "S 100%"}, {"frequency_cm-1": 174, "symmetry": "Eg", "kinetic_energy_and_motion": "S 84%"}, {"frequency_cm-1": 285, "symmetry": "Eg", "kinetic_energy_and_motion": "S 89%; stretches Ni–S"}, {"frequency_cm-1": 312, "symmetry": "A1g", "kinetic_energy_and_motion": "S 74%, Ni 26%; stretches Ni–S"}], "optical_modes_by_where_symmetry_allows_them": {"Raman": "3A1g + B1g + 4Eg", "infrared": "3A2u + 3Eu"}}, "ground_state": {"method": "r²SCAN", "program": "dft", "energy_above_hull_meV_per_atom": 22, "magnetic_order": "antiferromagnetic"}, "notes_on_the_results": {"notes": ["In r²SCAN the crystal has no gap, so any laser would be in resonance.", "Its harmonic spectrum, by frozen waves, has a mode of 38i cm⁻¹ at A, so the crystal may distort at 0 K, and all of this is for the undistorted structure. r²SCAN can invent an imaginary mode in a magnetic metal: in our test it gave a stable ferromagnet (hcp Co) a large one, in two programs.", "The remaining notes are on the crystal's structure and ground state.", "In its magnetic order, a distortion strains the crystal by up to 0.3%, which is averaged out in the structure that is given."]}, "run_times": {"this_property": ["r²SCAN finite-difference Γ-point phonons with their ground state (16 atoms, 240 k-points, spin-polarised): 23 min on 16 vCPUs (AMD EPYC)."]}}